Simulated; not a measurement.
{"formula": "TlAlGeS3", "space_group": "P2_1/m", "property": "point defect", "of": {"defect": "Al vacancy"}, "method": {"name": "HSE06 supercell at one k-point, with the atoms held where r²SCAN left them after a search in PBEsol, and corrected for its size", "program": "VASP 6.6.1, with our DFT code for the band gap and the permittivities, and pydefect 0.10.1 for the correction"}, "notes": ["Charges from +1 to −3 were calculated, in a supercell of 48 atoms whose images lie 10.5 Å apart. There, at one mean-value k-point, away from Γ, VASP relaxed 32 defect structures with PBEsol, and then, with r²SCAN, the best at each charge that the defect held. A relaxation stops, often at its first step in the second functional, once it is predicted to gain under 4 meV more in the first or 8 meV in the second, and that gain is counted. One that runs out of steps may have up to 50 meV left. The size correction (after Kumagai and Oba) uses a static permittivity of 14 to 29 by axis.", "The remaining notes are on the crystal's structure and ground state.", "With spin–orbit coupling a gap in r²SCAN is usually too narrow, so it needn't be nearer the real one than the gap without."], "caution": "Some of these results are doubtful; see the notes after them.", "structure": {"cell": {"a": 8.073, "b": 3.593, "c": 10.081, "beta": 110.19}, "sites": [["Tl", "2e", 0.2228, 0.25, 0.2556], ["Al", "2e", 0.6257, 0.25, 0.1481], ["Ge", "2e", 0.1456, 0.25, 0.5592], ["S", "2e", 0.152, 0.25, 0.7917], ["S", "2e", 0.5937, 0.25, 0.9055], ["S", "2e", 0.6422, 0.25, 0.3962]], "relaxed_in": "r²SCAN", "starting_structure": "a calculated one from the Open Quantum Materials Database"}, "values": {"host_band_gap_eV": 1.11}, "ground_state": {"method": "r²SCAN", "program": "our DFT code", "energy_above_hull_meV_per_atom": 59, "magnetic_order": "none"}, "notes_on_the_results": {"notes": ["VASP then ran HSE06 on three of the defect's structures and on the perfect cell, with the atoms held. Those are the states that were stable in r²SCAN or might become so, and the hybrid hasn't tested any other charge. The valence-band top is the perfect cell's highest level, moved by r²SCAN's step from its k-point to the true top, and the gap of 1.1 eV is HSE06's by our DFT code. These values leave out spin–orbit coupling, which narrows the ground state's gap by 0.20 eV.", "A carrier is widely spread in the hybrid. In so small a cell its exchange with itself and the size correction then make its level too deep, so that isn't settled. In our tests such acceptors came out 0.15 to 0.35 eV deeper than measured.", "As the Fermi level rises through the gap, the defect's charge seems to go from 0 to −1, then −3. (0/−1) is shallow: no deeper state of its hole was found, and a hydrogen-like model with a calculated band mass of 0.47 free-electron masses binds it by roughly 0.014 eV. (−1/−3) isn't settled, and came out 0.30 eV above the valence-band top and 0.82 eV below the conduction-band bottom. It takes more than one electron at once (negative U), and there the charge −2 lies 0.18 eV higher by a hydrogen-like estimate. No positive state was found to be stable in the gap.", "Counting from the valence-band top, the study from r²SCAN's energies, in the same gap, has (0/−1) shallow, about 0.014 eV from the valence-band top by a hydrogen-like model; (−1/−3) at 0.14 eV.", "At a charge of −3, its 6 nearest S (at first 2.37 to 2.46 Å away) move by 0.1 to 0.4 Å outwards. At a charge of −1, its 6 nearest S (at first 2.37 to 2.46 Å away) move by 0.1 to 0.4 Å outwards.", "At a charge of −1 a carrier has a wide orbital, which in so small a cell gains up to 0.12 eV too much by exchange with itself, so it may be bound that much less.", "At a charge of −1 at least one starting structure didn't settle, or rearranged the whole cell, and is left out. At a charge of −1 or above, the vacancy's holes can bond the anions around it in many ways. So further starting structures brought those anions together, or moved one towards the empty site. The most promising new structures, if any, were also relaxed in r²SCAN, and count where it finds them clearly lower. A still lower one isn't ruled out.", "The study in r²SCAN has these doubts, which the hybrid hasn't tested. With the Fermi level at the valence-band top, Ge on Al's site and a distant vacancy of Ge together cost 0.6 eV less, so there this vacancy may turn into such a pair.", "The remaining notes are on the crystal's structure and ground state.", "Without spin–orbit coupling, a narrow gap in r²SCAN of a compound of Sb, Te, Hg or Tl can be too wide as well as too narrow."], "on_the_method": {"known_error": "This sort of defect wasn't checked systematically, but donors' levels deeper than 0.1 eV were 0.3 eV from measured ones on average, and anion vacancies' 0.5 eV."}}, "run_times": {"this_property": ["Our DFT code, r²SCAN single point, 2 runs (12 atoms): 10 s (40 k-points) and 19 s (144 k-points) on 4 vCPUs (Intel Xeon).", "Our DFT code, HSE06 single point with band energies (12 atoms, 70 k-points, bands at 5 k-points): 5.9 min on 16 vCPUs (Intel Xeon).", "Our DFT code, r²SCAN single point with band energies (12 atoms, 70 k-points, bands at 4 k-points): 11 s on 4 vCPUs (Intel Xeon).", "Our DFT code, r²SCAN DFPT Γ-point phonons, permittivity and Born charges with their ground state (12 atoms, 72 k-points, further k-points of its own for the field's response): 58 s on 16 vCPUs (AMD EPYC).", "Our DFT code, r²SCAN DFPT Γ-point phonons with their ground state (12 atoms, 336 k-points): 74 s on 16 vCPUs (Intel Xeon).", "pydefect, finite-size charge corrections, 37 runs: 2 to 3 s each on 4 vCPUs (AMD EPYC), summing to 91 s.", "Its runs, timed or not, include those on the perfect crystal, and the semilocal search for the defect's structures."]}}